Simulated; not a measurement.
{"formula": "Zr4Zn3", "space_group": "P6/mmm", "property": "magnetic moments under pressure", "method": {"name": "r²SCAN, from cells of slightly less and more volume with the shape and atoms relaxed, at 0 K", "program": "dft", "known_error": "In our tests of r²SCAN on three strongly magnetic metals, the net moment's fall with pressure was within 12% of the measured one in two of them, but three times too small in YFe₂, and in 29 crystals whose d ln m/d ln V was 1 or more, another meta-GGA found no magnetic order in half, and typically differed by a factor of two in the rest."}, "caution": "The crystal's structure or ground state is in some doubt; see the notes after the results.", "values": {"log_moment_slope_with_log_volume": 3.62, "hydrostatic_bulk_modulus_GPa": 103}, "structure": {"cell": {"a": 5.297, "c": 5.427}, "sites": [["Zr", "2c", "1/3", "2/3", 0], ["Zr", "2e", 0, 0, 0.2447], ["Zn", "3g", 0.5, 0, 0.5]], "relaxed_in": "r²SCAN", "starting_structure": "a calculated one, made by putting other elements into a structure from the Materials Project or the Crystallography Open Database and relaxing it with the learned potential PET-OMat"}, "ground_state": {"method": "r²SCAN", "program": "dft", "energy_above_hull_meV_per_atom": 19, "magnetic_order": "antiferromagnetic"}, "notes_on_the_results": {"notes": ["With 2% less and more volume (steps of 0.02 in ln V), and the shape and atoms relaxed, in the same magnetic order, the pressure changes by +2.14 and −1.98 GPa, which is a bulk modulus of 103 GPa. Each 1% of volume changes a by 0.32% and c by 0.35%.", "The integral of the spin density's size, which is 0.10 μB per atom, changes by −7.40% when squeezed and by +7.10% when stretched, so d ln m/d ln V is 3.62.", "The remaining notes are on the crystal's structure and ground state.", "DFT often gives a metal weak moments that the real one lacks, so this one's may not be real."]}, "run_times": {"this_property": ["r²SCAN relaxation in a fixed cell, 6 runs (14 atoms, 360 k-points, spin-polarised, 3 steps): 27 to 89 s each on 16 vCPUs, summing to 5.4 min."]}}